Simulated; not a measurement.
{"reaction": "[Pt(OH)₄(H₂O)₂] + NH₃ ⇌ [Pt(NH₃)(OH)₄(H₂O)] + H₂O", "what": "Exchange of hydroxide, oxide or water for NH₃, to give Pt(IV) with 1 × ammonia, at a net charge of 0", "ligand": {"name": "ammonia", "as_a_neutral_molecule": "NH₃", "SMILES_without_its_movable_protons,_and_with_its_donors_numbered": "[NH3:1]"}, "about": "An equilibrium in water at 25 °C and infinite dilution, of the sort that decides what wet etches, cleans and polishes dissolve and keep in solution. A complex here has one central atom, and is given in its lowest form found, with whatever number of bound waters that has. Ions and ligands are crossed to fill series, so many of these species would really precipitate, polymerise or react further, or form too slowly to be seen, and none of that is considered.", "series": ["Exchange of hydroxide, oxide or water for NH₃, to give M(IV) with 1 × ammonia, at a net charge of 0", "Exchange of hydroxide, oxide or water for L, with a charge of 0, to give Pt(IV) with 1 × L, at a net charge of 0", "Exchange of hydroxide, oxide or water for NH₃, to give Pt(IV) with n × ammonia, at a net charge of 0", "Exchange of hydroxide, oxide or water for NH₃, to give Pt(IV) with 1 × ammonia, at a net charge of q"], "method": {"solvent": "There are two models of the water, both inside a continuum. The fuller one gives each solute 12 explicit outer waters, beyond any that are bound to its centre. The other has no outer waters. The continuum has no hydrogen bonds, and hydrates small or highly charged ions too weakly, so without outer waters a reaction that neutralises charge is often too favourable by many powers of ten.", "structures": "The learned potential OrbMol-v2, with a cheap continuum and corrections from DFT, searched the number of bound waters, the donors, the protons' places, the shape and the conformation. The lowest forms were then relaxed in B3LYP-D4 by PySCF, in C-PCM water with SMD's radii, with def2-SVP on H to F, def2-TZVP on heavier atoms (less the main groups' f functions), and diffuse functions on N, chalcogens and halogens. They were ranked by their free energy in ωB97M-V, the main method, less 8 kJ/mol for each bound water, which is our estimate of its gain from outer waters. The lowest was given outer waters, as were any close second and any likely form with one or two more bound waters, which may last only among outer ones. The lowest of those was then taken, by that method and the potential's vibrations, or by DFT's own where those were in doubt. It's used in every method. The model with no outer waters uses the form from which that cluster was begun, which needn't be its own lowest. Except under its clusters, a species is described below as it is with no outer waters.", "outer_waters": "The learned potential searched about 250 arrangements of the outer waters on that form, and B3LYP-D4 relaxed the whole of the likeliest cluster in which the solute keeps its protons and ligands. Its vibrations are from one-sided differences of DFT's forces, less the potential's estimate of their anharmonic error. A solute X has the chemical potential of X(H₂O)₁₂, less that of (H₂O)₁₂ at a twelfth of the liquid's concentration. One minimum so stands for the liquid's many arrangements. Bound waters may come off as it relaxes, which leaves more than 12 outer ones, and those further ones are subtracted at water's own chemical potential. The solute's conformation isn't searched again among the waters, so it may keep an inner hydrogen bond that they would really open. A free ligand, or an ion with only water's ligands, usually has the mean of two or three independent searches. Any CCSD(T) value with outer waters is ωB97M-V's, plus what CCSD(T) changes in the reaction without them, in which each proton is for this counted as H₃O⁺ less H₂O. There is none if a species has another form among the waters.", "free_energies": "All methods share the terms for nuclear motion: a rigid rotor with B3LYP-D4's unscaled harmonic vibrations, from differences of its forces, with Grimme's free-rotor entropy for modes under about 100 cm⁻¹. Small imaginary wavenumbers, which waters' nearly free turns often give, count as real. The terms include the spin's multiplicity and the symmetry number, which for a complex and its clusters is that of its donors on the nearest ideal polyhedron, halved if it's chiral and its ligand isn't. A linear complex has the whole molecule's, if that is larger. Other forms, conformers and orbital degeneracy aren't counted. Solutes are at 1 mol/L, and water is the pure liquid.", "energies": "Final energies are single points by PySCF, in the def2-TZVPD basis with density fitting, in SMD's continuum of water at 25 °C, with SMD18's radii for Br and I and at least 2 Å for each metal. Elements past Kr have def2's scalar-relativistic core potentials, and there is no other relativity, no spin–orbit coupling and no counterpoise correction. The second continuum is C-PCM, with 1.2 times the van der Waals radii (1.32 Å for H, and at least 2.4 Å for metals) and no surface tensions. The values in a vacuum are on the same structures. There most ions with two or more negative charges don't bind their last electrons, which only the basis holds in. CCSD(T) is a composite estimate of its basis limit in a vacuum, with ωB97M-V's solvation energy added: Hartree–Fock in quadruple zeta, MP2's correlation extrapolated from triple and quadruple zeta (both by PySCF), and Psi4's DLPNO-CCSD(T) less its local MP2 in triple zeta, with its normal cut-offs, but for a tight one on pairs and looser ones on triples. The bases are jun-cc-pV(n+d)Z for H, B to F and Al to Cl, cc-pwCVnZ for the d block, and aug-cc-pwCVnZ less its highest diffuse shell for the heavier p block, with core potentials from Cu on. The d block's outer cores and the heavier p block's d shells are correlated, and other cores are frozen. On 14 small reactions of ours, the local approximation was 0.014 eV (0.6% of their mean size) from canonical CCSD(T) on average, and at most 0.04 eV (3%), and bound every complex a little too weakly.", "water": "With outer waters, a water molecule's chemical potential is the step from (H₂O)₁₂ to (H₂O)₁₃, by the means of about 16 searches of each. Without them, it's that of one molecule in the continuum, at 55.34 mol/L.", "properties": "Charges, spins and Wiberg's bond orders are of ωB97M-V's orbitals in SMD, in intrinsic atomic orbitals that are built on the free atoms' Hartree–Fock orbitals. The frontier levels are that calculation's too, where the lowest empty one is often a diffuse state, and the dipole is about the centre of mass.", "tests": "Of 464 species that were searched again with twice the starts, 13 came out over 14 kJ/mol lower with outer waters, which is 2.5 powers of ten in a constant, and 13 as much higher. The largest fall was 25 kJ/mol. Of 925 searches of outer waters on ions that had several, 1 ended over 25 kJ/mol above their middle one, or the lower of two. Such a stray is left out, but wouldn't be noticed in a complex with a ligand, which nearly always has only one. In 189 reactions with no outer waters, ωB97M-V/def2-QZVPPD was 2.9 kJ/mol from the main method on average (4.2% of their free energies' mean size). In 189 reactions with no outer waters, ωB97M-V by Psi4 was 0.9 kJ/mol from the main method on average (1.3% of their free energies' mean size).", "runs": "The runs below include those on rival forms, whose warnings needn't apply to the forms that are used."}, "results": [{"model": "with 12 outer waters", "equation": "[Pt(OH)₄(H₂O)₂] + NH₃ ⇌ [Pt(NH₃)(OH)₄(H₂O)] + H₂O", "known_error": "We found too few measured constants of this sort to check it. As a rough guide, this is the check of our binding constants. Against 553 binding constants that were measured, or follow from measured constants, ωB97M-V's values with 12 outer waters were 2.5 powers of ten off on average (50% of their mean size), with a mean error of +1.8.", "scatter": "Independent searches of one solute's outer waters scatter by about 6 kJ/mol, which here is a standard deviation of about 1.3 in the value.", "log₁₀ K of exchange": {"ωB97M-V": 12.7, "PBE0-D3(BJ)": 13.1, "r²SCAN-D4": 11.6, "CCSD(T)": 13.6}, "agreement": "The 4 methods agree in sign, and span 2.0, or 16% of ωB97M-V's value. They share the structures and the model of the water, whose errors aren't in that spread."}, {"model": "with no outer waters", "equation": "[Pt(OH)₄(H₂O)₂] + NH₃ ⇌ [Pt(NH₃)(OH)₄(H₂O)] + H₂O", "known_error": "We found too few measured constants of this sort to check it. As a rough guide, this is the check of our binding constants. Against 553 binding constants that were measured, or follow from measured constants, ωB97M-V's values with no outer waters were 9.3 powers of ten off on average (185% of their mean size), with a mean error of +9.3.", "log₁₀ K of exchange": {"ωB97M-V": 12.9, "PBE0-D3(BJ)": 13.9, "r²SCAN-D4": 12.9, "LC-ωPBE-D3(BJ)": 14.2, "CCSD(T)": 13.9}, "agreement": "The 5 methods agree in sign, and span 1.3, or 10% of ωB97M-V's value. They share the structures and the model of the water, whose errors aren't in that spread.", "in_another_continuum": {"ωB97M-V in C-PCM": 12.4}}], "free_energy's_parts_kJ_per_mol": {"ωB97M-V energy in a vacuum": -63.6, "ωB97M-V SMD solvation": -21.6, "B3LYP-D4 nuclear motion, with spin and symmetry": 11.3, "total with no outer waters": -73.8, "ωB97M-V change to the model with outer waters": 1.2, "total with 12 outer waters": -72.6}, "species": [{"species": "[Pt(OH)₄(H₂O)₂]", "spin": "singlet", "spins_tried": ["singlet"], "coordination_number": 6, "shape": "octahedral", "opposite_each_other": ["H₂O and OH", "H₂O and OH", "OH and OH"], "bonds_to_the_centre": [{"donor": "OH", "B3LYP-D4_lengths_Å": [1.96, 1.961, 2.013, 2.013], "ωB97M-V_bond_orders": [0.61, 0.61, 0.46, 0.46]}, {"donor": "H₂O", "B3LYP-D4_lengths_Å": [2.11, 2.11], "ωB97M-V_bond_orders": [0.27, 0.27]}], "ωB97M-V_charges_e": {"Pt": 1.73, "H₂O, on average": 0.2, "OH, on average": -0.53}, "most_positive_proton": {"on": "O", "ωB97M-V_charge_e": 0.446, "B3LYP-D4_bond_length_Å": 0.976}, "ωB97M-V_levels_eV": {"highest filled": -9.927, "lowest empty": 0.267}, "ωB97M-V_dipole_D": 5.08, "ωB97M-V_SMD_solvation_energy_kJ_per_mol": -150.3, "CCSD_T1_diagnostic": 0.0178, "B3LYP-D4_zero_point_energy_kJ_per_mol": 275.7, "symmetry_number": 2, "searched": {"relaxations by the learned potential": 264, "constitutions ranked by DFT": 6, "forms that DFT began to relax": 5}, "its_clusters_with_outer_waters": [{"hydrogen_bonds_given_to_the_outer_waters": 7, "hydrogen_bonds_taken_from_them": 9, "ωB97M-V_charge_on_them_e": -0.14, "B3LYP-D4_bonds_to_the_centre_Å": {"OH": [1.979, 1.993, 2.022, 2.022], "H₂O": [2.074, 2.089]}, "ωB97M-V_chemical_potential_less_that_with_no_outer_waters_kJ_per_mol": -37.2}, {"hydrogen_bonds_given_to_the_outer_waters": 7, "hydrogen_bonds_taken_from_them": 8, "ωB97M-V_charge_on_them_e": -0.11, "B3LYP-D4_bonds_to_the_centre_Å": {"OH": [1.987, 1.99, 2.021, 2.023], "H₂O": [2.07, 2.08]}, "ωB97M-V_chemical_potential_less_that_with_no_outer_waters_kJ_per_mol": -41.6}, {"hydrogen_bonds_given_to_the_outer_waters": 5, "hydrogen_bonds_taken_from_them": 8, "ωB97M-V_charge_on_them_e": -0.11, "B3LYP-D4_bonds_to_the_centre_Å": {"OH": [1.981, 1.986, 2.012, 2.028], "H₂O": [2.068, 2.076]}, "ωB97M-V_chemical_potential_less_that_with_no_outer_waters_kJ_per_mol": -37.9}]}, {"species": "NH₃", "spin": "singlet", "most_positive_proton": {"on": "N", "ωB97M-V_charge_e": 0.304, "B3LYP-D4_bond_length_Å": 1.023}, "ωB97M-V_most_negative_donor's_charge_e": -0.91, "ωB97M-V_levels_eV": {"highest filled": -10.225, "lowest empty": 1.528}, "ωB97M-V_dipole_D": 2.06, "ωB97M-V_SMD_solvation_energy_kJ_per_mol": -13.8, "CCSD_T1_diagnostic": 0.0081, "B3LYP-D4_zero_point_energy_kJ_per_mol": 88.7, "symmetry_number": 3, "searched": {"relaxations by the learned potential": 88, "constitutions ranked by DFT": 1, "forms that DFT began to relax": 1}, "its_clusters_with_outer_waters": [{"hydrogen_bonds_given_to_the_outer_waters": 0, "hydrogen_bonds_taken_from_them": 1, "ωB97M-V_charge_on_them_e": -0.11, "ωB97M-V_chemical_potential_less_that_with_no_outer_waters_kJ_per_mol": 13.4}, {"hydrogen_bonds_given_to_the_outer_waters": 0, "hydrogen_bonds_taken_from_them": 1, "ωB97M-V_charge_on_them_e": -0.12, "ωB97M-V_chemical_potential_less_that_with_no_outer_waters_kJ_per_mol": 7.4}, {"hydrogen_bonds_given_to_the_outer_waters": 1, "hydrogen_bonds_taken_from_them": 1, "ωB97M-V_charge_on_them_e": -0.1, "ωB97M-V_chemical_potential_less_that_with_no_outer_waters_kJ_per_mol": 12.0}]}, {"species": "[Pt(NH₃)(OH)₄(H₂O)]", "spin": "singlet", "spins_tried": ["singlet"], "coordination_number": 6, "shape": "octahedral", "opposite_each_other": ["H₂O and OH", "NH₃ and OH", "OH and OH"], "bonds_to_the_centre": [{"donor": "NH₃", "B3LYP-D4_lengths_Å": [2.071], "ωB97M-V_bond_orders": [0.41]}, {"donor": "OH", "B3LYP-D4_lengths_Å": [1.966, 1.998, 2.016, 2.018], "ωB97M-V_bond_orders": [0.6, 0.49, 0.46, 0.46]}, {"donor": "H₂O", "B3LYP-D4_lengths_Å": [2.111], "ωB97M-V_bond_orders": [0.27]}], "ωB97M-V_charges_e": {"Pt": 1.7, "NH₃": 0.33, "OH, on average": -0.56, "H₂O": 0.2}, "most_positive_proton": {"on": "O", "ωB97M-V_charge_e": 0.445, "B3LYP-D4_bond_length_Å": 0.976}, "ωB97M-V_levels_eV": {"highest filled": -9.859, "lowest empty": 0.469}, "ωB97M-V_dipole_D": 8.32, "ωB97M-V_SMD_solvation_energy_kJ_per_mol": -154.8, "CCSD_T1_diagnostic": 0.0177, "B3LYP-D4_zero_point_energy_kJ_per_mol": 311.5, "symmetry_number": 1, "searched": {"relaxations by the learned potential": 132, "constitutions ranked by DFT": 3, "forms that DFT began to relax": 8}, "B3LYP-D4_harmonic_wavenumbers_cm⁻¹": "86 144 153 160 168 185 186 193 215 221 225 230 241 244 253 412 488 529 557 567 605 684 786 789 800 950 959 969 1034 1284 1569 1580 1605 3427 3538 3544 3681 3748 3750 3764 3776 3779", "B3LYP-D4_atoms_Å": "Pt 0.000 0.000 0.000; N -1.887 0.727 0.448; H -2.063 0.633 1.454; H -2.623 0.214 -0.048; H -1.973 1.719 0.206; O 0.802 1.819 0.348; O -0.219 0.565 -2.022; O 0.223 -0.463 1.897; O 1.797 -0.744 -0.460; O -0.839 -1.789 -0.398; H 1.024 1.850 1.291; H -0.762 -0.097 -2.490; H 0.656 0.530 -2.454; H -0.001 -1.407 1.951; H 2.438 -0.076 -0.169; H -0.111 -2.378 -0.651", "its_clusters_with_outer_waters": [{"hydrogen_bonds_given_to_the_outer_waters": 7, "hydrogen_bonds_taken_from_them": 7, "ωB97M-V_charge_on_them_e": -0.23, "B3LYP-D4_bonds_to_the_centre_Å": {"NH₃": [2.058], "OH": [1.995, 2.018, 2.024, 2.027], "H₂O": [2.06]}, "ωB97M-V_chemical_potential_less_that_with_no_outer_waters_kJ_per_mol": -35.7}], "the_first_cluster's_B3LYP-D4_atoms_Å": "Pt 0.000 0.000 0.000; N -1.758 1.058 -0.154; H -1.927 1.563 0.720; H -2.545 0.417 -0.299; H -1.765 1.748 -0.925; O 0.987 1.708 0.466; O 0.526 0.391 -1.953; O -0.524 -0.292 1.902; O 1.686 -1.096 0.232; O -1.001 -1.678 -0.505; H 0.674 2.012 1.341; H -0.256 0.404 -2.598; H 1.232 -0.228 -2.341; H 0.179 -0.811 2.339; H 2.445 -0.524 0.028; H -0.353 -2.311 -0.860; O 2.365 -1.101 -3.035; H 2.202 -1.969 -2.602; H 3.189 -0.748 -2.612; O 1.521 -3.170 -1.404; H 1.968 -3.967 -1.084; H 1.677 -2.467 -0.712; O 3.642 1.302 0.396; H 2.669 1.505 0.446; H 3.864 0.904 1.269; O 1.945 -1.528 2.810; H 2.035 -2.467 3.030; H 1.912 -1.480 1.809; O -1.513 0.582 -3.554; H -1.766 1.478 -3.241; H -2.155 -0.048 -3.138; O 4.549 0.035 -1.833; H 5.212 -0.608 -1.540; H 4.236 0.480 -1.002; O 0.650 3.721 -1.256; H 1.385 3.665 -1.884; H 0.789 2.958 -0.623; O -2.936 -1.366 -2.293; H -3.738 -1.144 -1.797; H -2.227 -1.512 -1.599; O -0.403 2.175 2.983; H 0.141 2.155 3.784; H -0.502 1.224 2.714; O 4.174 0.100 2.867; H 3.395 -0.500 2.963; H 4.102 0.727 3.602; O -1.731 3.046 -2.331; H -2.348 3.791 -2.285; H -0.855 3.384 -2.001; O -3.073 -1.186 2.191; H -3.447 -0.601 2.867; H -2.133 -0.887 2.095"}], "run_times": ["a search by a learned potential (OrbMol-v2, with a cheap continuum), with single points by B3LYP-D4 in C-PCM water in PySCF, 3 runs (3 to 15 atoms): 18 to 106 s each on 8 vCPUs (AMD EPYC, Intel Xeon).", "relaxation of the likeliest forms by B3LYP-D4 in C-PCM water, in PySCF, 2 runs (15 to 16 atoms): 292 to 354 s each on 8 vCPUs (AMD EPYC, Intel Xeon).", "a search by a learned potential (OrbMol-v2, with a cheap continuum), with single points and forces by B3LYP-D4 in C-PCM water in PySCF, 2 runs (15 to 16 atoms): 138 to 253 s each on 8 vCPUs (AMD EPYC).", "relaxation of the likeliest forms by B3LYP-D4 in C-PCM water, in PySCF, 2 runs (3 to 4 atoms): 17 to 23 s each on 4 vCPUs (AMD EPYC).", "vibrations by B3LYP-D4 in C-PCM water, in PySCF, 2 runs (3 to 4 atoms): 5 to 7 s each on 4 vCPUs (AMD EPYC).", "def2-TZVPD single points in PySCF, in four functionals in SMD water, and in ωB97M-V also in C-PCM and a vacuum, 10 runs (3 to 16 atoms): 11 to 704 s each on 4 vCPUs (AMD EPYC).", "vibrations by B3LYP-D4 in C-PCM water, in PySCF, 2 runs (15 to 16 atoms): 176 to 197 s each on 16 vCPUs (AMD EPYC).", "a search of outer waters by a learned potential (OrbMol-v2, with a cheap continuum), 7 runs (40 to 52 atoms): 462 to 945 s each on 32 vCPUs (AMD EPYC, Intel Xeon).", "relaxation with outer waters by B3LYP-D4 in C-PCM water, in PySCF, 7 runs (40 to 52 atoms): 252 to 800 s each on 16 vCPUs (AMD EPYC, Intel Xeon).", "vibrations with outer waters by B3LYP-D4 in C-PCM water, in PySCF, 11 runs (40 to 52 atoms): 763 to 2,170 s each on 32 vCPUs (AMD EPYC, Intel Xeon).", "def2-TZVPD single points in PySCF, in three functionals in SMD water, 4 runs (51 to 52 atoms): 1,020 to 1,348 s each on 16 vCPUs (AMD EPYC).", "def2-TZVPD single points in PySCF, in three functionals in SMD water, 3 runs (40 atoms): 663 to 699 s each on 8 vCPUs (AMD EPYC)."]}